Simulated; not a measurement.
{"formula": "HfNb5", "space_group": "Cmmm", "property": "electric field gradients and quadrupole couplings", "method": {"name": "r²SCAN", "program": "dft", "known_error": "In our tests on 74 crystals, 83 quadrupole couplings of various elements lay typically 10% from the measured ones, and within 25% four times in five, though small ones can be far off."}, "notes": ["The gradients are for atoms at rest. Vzz is the tensor's principal value of largest size. A coupling is the size of eQVzz/h, for the isotope's tabulated quadrupole moment Q (Stone, IAEA, INDC(NDS)-0833, 2021). A site's number counts its element's sites in the structure's order.", "Spin–orbit coupling is left out, which can move the gradients at and beside Hf. In our tests it moved some heavy elements' by next to nothing, and Bi's in Bi₂Se₃ by over half."], "caution": "Some of these results are doubtful; see the notes after them.", "structure": {"cell": {"a": 4.791, "b": 13.97, "c": 3.348}, "sites": [["Hf", "2a", 0, 0, 0], ["Nb", "2c", 0.5, 0, 0.5], ["Nb", "4i", 0, 0.3362, 0], ["Nb", "4j", 0, 0.1769, 0.5]], "relaxed_in": "r²SCAN", "starting_structure": "a calculated one from the Alexandria database"}, "values": {"sites": {"Hf": {"Vzz_1e21_V_per_m2": 2.77, "asymmetry": 0.02, "isotope": "177Hf", "quadrupole_coupling_size_MHz": 226, "highest_NQR_line_MHz": 48.3}, "Nb1": {"Vzz_1e21_V_per_m2": 2.07, "asymmetry": 0.07, "Vzz_axis": "along a", "isotope": "93Nb", "quadrupole_coupling_size_MHz": 16.1, "highest_NQR_line_MHz": 2.67}, "Nb2": {"Vzz_1e21_V_per_m2": 2.62, "asymmetry": 0.49, "Vzz_axis": "along b", "isotope": "93Nb", "quadrupole_coupling_size_MHz": 20.2, "highest_NQR_line_MHz": 3.31}, "Nb3": {"Vzz_1e21_V_per_m2": 2.81, "asymmetry": 0.99, "isotope": "93Nb", "quadrupole_coupling_size_MHz": 21.8, "highest_NQR_line_MHz": 3.32}}}, "ground_state": {"method": "r²SCAN", "program": "dft", "energy_above_hull_meV_per_atom": 40, "magnetic_order": "none"}, "notes_on_the_results": {"notes": ["By Löwdin's projections, Nb1's d orbitals hold 4.44 electrons, and dxy + dx²−y² − (dxz + dyz)/2 − dz² is −0.01, with z along the axis of Vzz; Nb2's d orbitals hold 4.37 electrons, and dxy + dx²−y² − (dxz + dyz)/2 − dz² is −0.07, with z along the axis of Vzz; Nb3's d orbitals hold 4.33 electrons, and dxy + dx²−y² − (dxz + dyz)/2 − dz² is −0.04, with z along the axis of Vzz. These counts move charge from anions to cations, so they compare only between sites with like neighbours, and to about 0.03 electron. A positive imbalance makes Vzz more positive, but uneven p orbitals, which aren't counted, often outweigh it.", "At Hf, a coarser mesh of k-points may change the gradient by up to a quarter, or by 0.04 × 10²¹ V/m² where it is small.", "Where the asymmetry is near 1, Vzz's sign and axis say little."]}, "run_times": {"this_property": ["r²SCAN single point with electric field gradients (6 atoms, 3,456 k-points): 17 s on 16 vCPUs (AMD EPYC).", "r²SCAN single point with electric field gradients (6 atoms, 1,650 k-points): 35 s on 4 vCPUs (AMD EPYC).", "r²SCAN single point (6 atoms, 768 k-points): 24 s on 4 vCPUs (AMD EPYC).", "Together these used 8.5 vCPU-minutes."]}}